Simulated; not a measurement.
{"formula": "Cu8As", "space_group": "I4/mmm", "property": "Bader charges", "method": {"name": "r²SCAN, with Bader's analysis of the density", "program": "our DFT code", "known_error": "In our tests on over 100 crystals, our DFT code's and VASP's mean charges of an element differed by 0.01 e in the median, and by about 0.3 e at most, in perchlorates, where our DFT code's match a calculation with all the electrons."}, "notes": ["A Bader charge is not an oxidation state: in a salt it's usually smaller, and in an alloy it also counts how the atoms share the space.", "Our own script averages the atoms' charges, and gives any maximum of the density on a bond between two like atoms of a non-metal or metalloid to those atoms.", "Electrons between the atoms, as in an electride, count as an atom's unless the density has a maximum there."], "structure": {"cell": {"a": 7.694, "c": 3.646}, "sites": [["Cu", "8h", 0.3304, 0.3304, 0], ["Cu", "8i", 0.3368, 0, 0], ["As", "2a", 0, 0, 0]], "relaxed_in": "r²SCAN", "starting_structure": "a calculated one from the Alexandria database"}, "values": {"mean_charges_e": {"Cu": 0.05, "As": -0.41}, "mean_basin_volumes_Å3": {"Cu": 11.5, "As": 16.1}}, "ground_state": {"method": "r²SCAN", "program": "our DFT code", "energy_above_hull_meV_per_atom": 28, "magnetic_order": "none"}, "run_times": {"this_property": ["Our DFT code, r²SCAN single point with Bader charges (9 atoms, 1,029 k-points): 32 s on 4 vCPUs (AMD EPYC)."]}}